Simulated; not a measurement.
{"formula": "Er5S7", "space_group": "C2/m", "property": "optical response and colour of a metal", "method": {"name": "r²SCAN", "program": "our DFT code", "known_error": "In our tests on 21 metals, its reflectance near 633 nm missed the measured one by 4 percentage points in the median, but by 19 to 28 in copper, TiN and AuAl₂, and in an earlier test by 38 in VN."}, "notes": ["The spectrum is that of independent particles, without local fields or spin–orbit coupling. The free electrons' damping isn't calculated, but taken as 0.1 eV. The transitions between bands are smeared by 0.1 eV, and their lifetimes, which would smooth peaks and dips, are left out.", "A reflectance is a flat surface's at normal incidence, and the colour is that of its mirror reflection in daylight. They and ε are means over polarisations. The film is free-standing and has that mean ε, and the sunlight is AM1.5G. The sphere is far smaller than the wavelength, and a value for a range is a mean over photon energy. The dip is the lowest clear local minimum from 390 to 750 nm, and its place is only rough.", "The 4f electrons of Er are held in the core, so every transition from or to them is missing.", "The lowest plasmon is taken as the first energy at which ε₁ rises through zero with an ε₂ under 2, or under 5 if that zero is sharp. The strongest peak of energy loss can lie far higher.", "The remaining notes are on the crystal's structure and ground state.", "Er is calculated as trivalent, with its 4f electrons held in the core, so their moment and levels are left out. Its PAW file is pslibrary's, regenerated with an added f projector that was set by agreement with VASP."], "structure": {"cell": {"a": 12.677, "b": 3.757, "c": 11.484, "beta": 104.56}, "sites": [["Er", "2a", 0, 0, 0], ["Er", "4i", 0.1117, 0, 0.4215], ["Er", "4i", 0.2999, 0, 0.1873], ["S", "2d", 0, 0.5, 0.5], ["S", "4i", 0.0414, 0, 0.7851], ["S", "4i", 0.2591, 0, 0.6469], ["S", "4i", 0.3412, 0, 0.9485]], "relaxed_in": "r²SCAN", "starting_structure": "a calculated one from the Materials Project"}, "values": {"unscreened_plasma_energy_of_free_electrons_eV": 2.25, "least_unscreened_plasma_energy_over_polarisations_eV": 0.98, "polarisation_of_plasmon_and_onset": "in the direction in which the crystal conducts best", "lowest_plasmon_eV": 1.27, "interband_onset_eV": null, "width_of_clear_window_above_plasmon_eV": 0.18, "reflectance_percent": {"450 nm": 19, "550 nm": 15, "633 nm": 14, "650 nm": 14}, "permittivity_at_633_nm": {"ε1": 4.2, "ε2": 1.5}, "dip_in_reflectance": {"wavelength_nm": 600, "reflectance_percent": 14}, "interband_ε2": {"0.5 eV": 1.3, "0.75 eV": 3.7, "1 eV": 4.4, "1.25 eV": 3.3, "1.5 eV": 2.9, "2 eV": 1.3, "3 eV": 0.46, "5 eV": 8.6}, "colour_CIELAB": {"L*": 45, "a*": 1, "b*": -9, "C*": 9}, "sunlight_absorbed_by_an_opaque_piece_percent": 77, "daylight_through_a_10_nm_film_percent": 87, "width_of_hyperbolic_range_eV": 0.59, "absorption_of_a_small_sphere_in_water_um2_per_um3": {"400 to 700 nm": 2.8, "700 to 1350 nm": 11}, "mean_interband_ε2_from_800_to_2500_nm": 3.3}, "ground_state": {"method": "r²SCAN", "program": "our DFT code", "energy_above_hull_meV_per_atom": 6, "magnetic_order_without_4f_moments": "none"}, "notes_on_the_results": {"notes": ["The free electrons' plasma energy is 2.25 eV (3.4 along b, 1.6 at 9° from a and 1.0 nearly perpendicular to the ab plane). The plasmon is given for light polarised in the direction in which the crystal conducts best. With the transitions between bands, the lowest plasmon lies at 1.27 eV, where that polarisation's ε₁ rises through zero and ε₂, with the free electrons' part, is 1.3.", "Up to 8 eV, the mean ε₂ of the transitions between bands has local peaks of 4.4 at 1.0 eV and 8.6 at 6.0 eV. For light polarised in the direction in which the crystal conducts best, the ε₂ of the transitions between bands is already over 1 at 0.3 eV, the lowest energy that is looked at, so no onset is given. But it falls under 1 higher up. Counting only energies below 5 eV, it stays there longest from 2.07 eV, and that stretch ends at 3.29 eV. It stays under 1 from the plasmon up to 1.46 eV, which is a clear window of 0.18 eV.", "At 633 nm, depending on the polarisation, the reflectance runs from 11 to 17%, a contrast of 7 points by the unrounded values.", "Between 0.5 and 5 eV, a small sphere of it in water absorbs with its most prominent peak at 1.04 eV, where its cross-section for each volume is 30 μm² per μm³ and ε is −3.5 + 1.5i for the polarisation that absorbs most. The sphere's plasmon needs ε₁ near −3.5 and a small ε₂.", "From 0.40 eV to 0.99 eV the crystal is hyperbolic: ε₁ is negative for one polarisation and positive for another, and in both larger in size than ε₂. The loss matters least at 0.52 eV, where ε is −35 + 8.5i along b and 8.3 + 2.7i at 38° from c. Its lower end is set by the positive ε₁, and just beyond it ε is 3.0 + 3.0i at 39° from c. Its upper end is set by the positive ε₁, and just beyond it ε is 9.0 + 9.4i at 4° from a."]}, "run_times": {"this_property": ["Our DFT code, r²SCAN single point with independent-particle optics (12 atoms, 225 k-points, 100 empty bands): 18 min on 16 vCPUs (AMD EPYC)."]}}